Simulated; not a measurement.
{"title": "Solution and diffusion of H in amorphous Ru₃₇Ta₃₇N₂₆", "host": "amorphous Ru₃₇Ta₃₇N₂₆", "guest": "H", "method": "Plane-wave PAW DFT in VASP 6.6.1, as means over periodic cells of 100 to 120 atoms that learned potentials quenched. The learned potential PET-MAD-S 1.6 mapped the guest's sites and hops. r²SCAN chose among them, and relaxed the lowest site and the highest saddle. PBEsol and RPBE are single points on those structures, scaled to their own volumes of the host, and may themselves prefer others. The searches, relaxations and vibrations used 400 eV, the k-point (¼, ¼, ¼), Gaussian smearing of 0.15 eV and, for most elements, cheaper PAW files. The final single points used 500 eV, a shifted 2×2×2 mesh and smearing of 0.1 eV, extrapolated to none, with the files H_GW, N_GW_new, Ru_pv, Ta_pv. Atoms were moved without spin. r²SCAN's final run was repeated from starting moments for the glass alone, and for another structure if that or a rough test of its own gained over 0.01 eV. The lower counts, and the other methods have no spin. r²SCAN favours moments, so a few μB in a cell needn't mean that the real glass is magnetic. The potential's own forces on the glass alone were subtracted from it, and we added weak springs against the glass's rearrangements, which it puts too low. Sites and tops were ranked by DFT's single points, less the potential's estimate of their further relaxation, and it also chose the steps of DFT's relaxations. The highest saddle was converged on DFT's forces, has a negative curvature along its mode, and was relaxed to both sides. The energies of the other sites and tops are r²SCAN's single points at structures that the potential relaxed, and so are too high, and can lie over the converged saddle. The chain's neighbours and jumps are all the potential's, and its sample of places is spread evenly over the potential's ranking.", "lab_check": "This sort of case hasn't been checked against measurements. For H in metallic glasses, the same calculation mostly gave barriers that were too high, by 30 to 80%, and too low a D.", "known_errors": "Six cells with H, O or F were repeated in r²SCAN in four ways: on a 3×3×3 mesh, at 600 eV with more exact PAW files, relaxed on the final settings, and in a second program (our DFT code). The activation energy of diffusion moved by at most 0.08 eV or 6%, and the solution energy by at most 0.03 eV or 14% for H, and 0.11 eV or 3% for O and F. The search can err by more. A harder map, from another seed, changed neither energy in three cells with H. In six with O or F it left the solution energy alone, and changed the activation energy by −7 to +3%, or once by −13% through a fall of the glass's own. In three with Cl it moved the solution energy by −0.9 to +0.2 eV (up to 70%), and the activation energy by −8 to +39%. Relaxing four more sites in DFT gave a lower total energy in 2 of 12 cells with O or F, by 8 and 24% of the activation energy, perhaps through falls of the glass's own. No other guest had these tests. They came before a further search, with the guest in each host atom's place, which a cell names if it had it. Between the cells of one glass, the activation energy of diffusion has a standard deviation of about 15%. The solution energy's is 0.06 eV for H in alloys and 0.2 eV in nitrides and carbides (of a typical 0.4 eV), 0.2 to 0.3 eV for N, O and F (about 10%), 0.3 to 0.4 eV for B, C and Cl (35 to 50%), and 0.2, 0.45 and 0.7 eV for He, S and Ar (about 20%). Br's is 0.7 eV, as large as its typical value. A smaller difference between two hosts may be chance.", "the_host": {"cells": "3 periodic cells with no surface, chosen from four or five for a low energy and no strong Bragg peak, though so small a cell can be partly ordered or demixed. Learned potentials quenched them from the melt (NEP89, under 1 GPa, at about 40 and 100 K/ps), with springs to keep hot anions from pairing. The learned PET-MAD-S 1.6 annealed each briefly and kept whichever of 540 or more local disturbances, swaps of unlike atoms among them, lowered it, and r²SCAN relaxed it to about zero stress, in our DFT code, which also gave its density and modulus. Such a glass can still settle further, and a deposited film can be more porous, less pure or crystalline.", "atoms_in_a_cell": {"N": 28, "Ru": 40, "Ta": 40}, "density_g_cm3": 13.24, "rough_bulk_modulus_GPa": 230.0}, "definitions": "The guest is one added, neutral atom in a cell of fixed size. No atom is taken out, so a slow reaction with the film could end lower. Its solution energy is that of the lowest site found, over the glass and one atom's share of H₂ gas, in the same method. The activation energy of permeation is that of the highest saddle on the lowest chain of hops found that repeats without end, in whichever direction is easiest, from the same zero, and can be negative. That of diffusion is the difference of the two. Both are for a dilute guest that has found the lowest site, with no pores, surfaces or other guests, and none of the three includes vibrations. A chain restores the glass once in each period, so any easier way that leaves it changed, as by trading places with its atoms, is missed. Sites at which the potential shows that the glass has had a fall of its own aren't used. Where DFT still finds that the glass's moves at the site or the saddle lower it without the guest, that energy counts from the lower glass. The guest's own damage can hide such a fall, and none is taken out of the total energies of the chain and the other places. Vibrations are the guest's own, harmonic, with the host held, and at the saddle the two highest count. All three can be real there, since the unstable mode also moves the host. A zero-point term is to be added to its energy. D can be off by several orders of magnitude, and by most when cold. It's the chain's mean squared jump times the quantum harmonic rate from the lowest site over the highest saddle, with no tunnelling, no other sites filled and no other saddles. Its mean over the cells is geometric. A partial volume comes from the rise in pressure and the host's rough bulk modulus, and so does the estimated change at a relaxed volume, which isn't included in any value. Neighbours are at most 15% farther than the nearest atom, or 28% once each distance is divided by the sum of the two covalent radii. atoms_near gives the x, y and z from the guest, in Å, of the atoms within 3.4 Å. Charges are Bader's.", "means_over_the_cells": {"solution_energy_eV": {"r²SCAN": -0.32, "PBEsol": -0.45, "RPBE": -0.14}, "activation_energy_of_permeation_eV": {"r²SCAN": 0.47, "PBEsol": 0.32, "RPBE": 0.57}, "activation_energy_of_diffusion_eV": {"r²SCAN": 0.79, "PBEsol": 0.77, "RPBE": 0.71}, "zero-point_terms_eV": {"r²SCAN": {"solution_energy": 0.08, "activation_energy_of_permeation": 0.08, "activation_energy_of_diffusion": 0.01}}, "log10_of_D_in_m²_per_s": {"25 °C": {"r²SCAN": -20.4, "PBEsol": -20.0, "RPBE": -19.1, "spread": 1.4}, "100 °C": {"r²SCAN": -17.6, "PBEsol": -17.3, "RPBE": -16.5, "spread": 1.1}, "400 °C": {"r²SCAN": -12.7, "PBEsol": -12.5, "RPBE": -12.1, "spread": 0.6}}, "log10_of_the_ideal_gas's_pressure_in_bar_that_half_fills_the_lowest_site": {"25 °C": {"r²SCAN": -3.0, "PBEsol": -7.5, "RPBE": 3.2, "spread": 10.7}, "100 °C": {"r²SCAN": -1.1, "PBEsol": -4.7, "RPBE": 3.9, "spread": 8.6}, "400 °C": {"r²SCAN": 2.5, "PBEsol": 0.5, "RPBE": 5.3, "spread": 4.7}}}, "methods_agree_on_the_sign_of": {"solution_energy": true, "activation_energy_of_permeation": true}, "methods'_spread_as_a_%_of_the_activation_energy_of_diffusion": 10, "by_cell": {"cell 1": {"search": "On the potential, 416 starts, 100 shakes of the lower sites and 370 rough paths gave sites at 169 places over 1 Å apart, and 59 saddles. No saddles were found to join 1 of the paths that were refined, which count by their highest points.", "solution_energy_eV": {"r²SCAN": -0.19, "PBEsol": -0.33, "RPBE": -0.01}, "activation_energy_of_permeation_eV": {"r²SCAN": 0.45, "PBEsol": 0.3, "RPBE": 0.53}, "activation_energy_of_diffusion_eV": {"r²SCAN": 0.64, "PBEsol": 0.64, "RPBE": 0.54}, "r²SCAN": {"lowest_site": {"neighbours_Å": "Ru 1.74, Ru 1.75, Ta 2.17", "charge_e": -0.26, "cell's_moment_μB": {"with_the_guest": 0.0, "glass_alone": 0.0}, "wavenumbers_per_cm": "545, 1274, 1427", "partial_volume_Å³": 2.0, "estimated_change_at_a_relaxed_volume_eV": -0.01, "host's_largest_move_Å": "Ru 0.17", "without_the_guest": "the glass relaxes back", "atoms_near": "Ru -0.50 1.05 1.30; Ru 0.08 -1.59 0.73; N 1.16 0.54 -1.71; Ta -1.92 0.16 -1.00; Ta 1.33 -1.54 -1.52; Ru 2.01 1.59 0.90; Ta 0.34 2.36 -1.38; Ru -1.27 -2.48 -1.37; Ru -0.34 -0.11 -3.10; Ru 1.30 0.11 3.08; Ru -2.64 -1.81 1.03"}, "highest_saddle": {"neighbours_Å": "Ru 1.67, Ta 1.78, Ta 1.81", "charge_e": -0.5, "cell's_moment_μB": {"with_the_guest": 0.0, "glass_alone": 0.0}, "wavenumbers_per_cm": "602i, 1741, 2036", "partial_volume_Å³": 4.5, "estimated_change_at_a_relaxed_volume_eV": -0.04, "host's_largest_move_Å": "Ru 0.22", "without_the_guest": "the glass relaxes back", "atoms_near": "Ru -0.76 0.98 -1.13; Ta 1.01 -1.47 -0.03; Ta -0.48 0.35 1.71; Ru -2.38 -0.98 0.17; N 0.53 -1.51 2.07; Ru 0.90 2.45 1.04; Ru 0.88 -1.22 -2.40; Ru 2.81 0.39 0.71; Ta 2.01 1.56 -1.46; N -2.05 1.72 2.10"}, "total_energies_over_the_lowest_site's_on_the_searches'_settings_eV": {"an_even_sample_of_the_places": [["5 Ru, 1 Ta", 0.19], ["3 Ru, 3 Ta", 0.28], ["2 Ru, 3 Ta", 0.34], ["2 Ru, 2 Ta", 0.42], ["3 Ru, 1 Ta", 0.6], ["1 Ru, 3 Ta", 0.64], ["4 Ru, 1 Ta", 0.73], ["2 Ru, 2 Ta", 0.84], ["3 Ta", 1.41], ["1 N, 4 Ta", 1.51]], "one_period_of_the_chain": [{"from": "3 Ru, 3 Ta", "site_eV": 0.23, "jump_Å": 2.2, "through": "1 Ru, 2 Ta", "converged_saddle_eV": 0.71}, {"from": "2 Ru, 2 Ta", "site_eV": 0.24, "jump_Å": 0.9, "through": "2 Ru, 3 Ta", "top_eV": 0.31}, {"from": "2 Ru, 2 Ta", "site_eV": 0.26, "jump_Å": 1.8, "through": "2 Ru, 2 Ta", "top_eV": 0.64}, {"from": "3 Ru, 1 Ta", "site_eV": 0.41, "jump_Å": 1.0, "through": "3 Ru, 1 Ta", "top_eV": 0.46}, {"from": "3 Ru, 1 Ta", "site_eV": 0.31, "jump_Å": 1.5, "through": "2 Ru, 1 Ta", "top_eV": 0.33}, {"from": "5 Ru, 1 Ta", "site_eV": 0.1, "jump_Å": 1.4, "through": "3 Ru, 1 Ta", "top_eV": 0.37}, {"from": "3 Ru, 1 Ta", "site_eV": 0.33, "jump_Å": 1.4, "through": "4 Ru", "top_eV": 0.73}, {"from": "4 Ru", "site_eV": 0.61, "jump_Å": 1.0, "through": "4 Ru", "top_eV": 0.65}, {"from": "4 Ru", "site_eV": 0.5, "jump_Å": 1.1, "through": "4 Ru", "top_eV": 0.52}, {"from": "3 Ru, 1 Ta", "site_eV": 0.2, "jump_Å": 2.6, "through": "2 Ru, 1 Ta", "top_eV": 0.4}, {"from": "1 Ru, 3 Ta", "site_eV": 0.25, "jump_Å": 1.4, "through": "3 Ru, 2 Ta", "top_eV": 0.41}, {"from": "2 Ru, 2 Ta", "site_eV": 0.2, "jump_Å": 1.6, "through": "1 Ru, 2 Ta", "top_eV": 0.65}, {"from": "2 Ru, 2 Ta", "site_eV": 0.55, "jump_Å": 1.0, "through": "2 Ru, 2 Ta", "top_eV": 0.68}, {"from": "2 Ru, 2 Ta", "site_eV": 0.55, "jump_Å": 1.1, "through": "2 Ru, 2 Ta", "top_eV": 0.71}, {"from": "3 Ru, 1 Ta", "site_eV": 0.54, "jump_Å": 1.4, "through": "2 Ru, 1 Ta", "top_eV": 0.6}, {"from": "2 Ru, 2 Ta", "site_eV": 0.12, "jump_Å": 1.5, "through": "2 Ru, 2 Ta", "top_eV": 0.29}]}}}, "cell 2": {"search": "On the potential, 432 starts, 100 shakes of the lower sites and 353 rough paths gave sites at 172 places over 1 Å apart, and 44 saddles.", "solution_energy_eV": {"r²SCAN": -0.44, "PBEsol": -0.53, "RPBE": -0.25}, "activation_energy_of_permeation_eV": {"r²SCAN": 0.43, "PBEsol": 0.31, "RPBE": 0.56}, "activation_energy_of_diffusion_eV": {"r²SCAN": 0.87, "PBEsol": 0.84, "RPBE": 0.81}, "r²SCAN": {"lowest_site": {"neighbours_Å": "Ta 1.88, Ta 2.00", "charge_e": -0.51, "cell's_moment_μB": {"with_the_guest": 0.0, "glass_alone": 0.0}, "wavenumbers_per_cm": "745, 1090, 1510", "partial_volume_Å³": 0.2, "estimated_change_at_a_relaxed_volume_eV": 0.0, "host's_largest_move_Å": "Ta 0.37", "without_the_guest": "the glass relaxes back", "atoms_near": "Ta 0.20 1.87 -0.06; Ta -1.63 -0.46 1.07; N 0.06 -1.10 2.13; N -2.03 1.35 0.13; N -2.11 -1.29 -0.72; N 1.05 1.44 -1.89; Ta 0.44 -0.38 -2.80; Ta -2.47 0.45 -1.85; Ta 2.19 -0.67 2.23; Ta 2.90 0.84 -1.13; Ru 2.30 1.82 1.43; Ru -1.72 2.02 2.05; N 0.14 -2.36 -2.39"}, "highest_saddle": {"neighbours_Å": "Ru 1.68, Ru 1.71, Ta 1.92", "charge_e": -0.33, "cell's_moment_μB": {"with_the_guest": 0.0, "glass_alone": 0.0}, "wavenumbers_per_cm": "506i, 1482, 1899", "partial_volume_Å³": 3.8, "estimated_change_at_a_relaxed_volume_eV": -0.03, "host's_largest_move_Å": "Ta 0.15", "without_the_guest": "the glass relaxes back", "atoms_near": "Ru 0.29 1.27 -1.06; Ru 0.90 -1.37 0.47; Ta -1.81 -0.10 0.62; N -0.30 -1.12 2.07; N 1.78 -1.33 -1.52; Ta 2.66 0.43 -0.39; Ru -1.91 0.06 -1.98; Ta 1.16 0.48 2.68; Ta 0.51 -0.41 -3.06; Ta 0.52 3.01 0.77; Ru -1.89 2.53 -0.35; Ru 0.17 -2.75 -1.61; Ru -1.51 -2.82 0.60; N -0.11 2.07 2.66"}, "total_energies_over_the_lowest_site's_on_the_searches'_settings_eV": {"an_even_sample_of_the_places": [["3 Ru, 3 Ta", 0.36], ["1 Ru, 3 Ta", 0.56], ["3 Ta", 0.64], ["2 Ru, 2 Ta", 0.57], ["1 Ru, 4 Ta", 0.71], ["2 Ru, 2 Ta", 0.7], ["2 Ru, 2 Ta", 0.97], ["2 Ru, 2 Ta", 1.01], ["2 Ru, 2 Ta", 1.26], ["1 N, 2 Ta", 1.29]], "one_period_of_the_chain": [{"from": "3 Ru, 2 Ta", "site_eV": 0.54, "jump_Å": 2.1, "through": "2 Ru, 1 Ta", "converged_saddle_eV": 0.84}, {"from": "2 Ru, 4 Ta", "site_eV": 0.55, "jump_Å": 1.9, "through": "3 Ta", "top_eV": 0.9}, {"from": "3 Ta", "site_eV": 0.58, "jump_Å": 1.1, "through": "3 Ta", "top_eV": 0.64}, {"from": "1 Ru, 3 Ta", "site_eV": 0.49, "jump_Å": 1.5, "through": "1 Ru, 3 Ta", "top_eV": 0.58}, {"from": "2 Ru, 1 Ta", "site_eV": 0.31, "jump_Å": 0.8, "through": "2 Ru, 2 Ta", "top_eV": 0.34}, {"from": "3 Ru, 1 Ta", "site_eV": 0.25, "jump_Å": 2.0, "through": "2 Ru, 1 Ta", "top_eV": 0.62}, {"from": "4 Ru, 2 Ta", "site_eV": 0.43, "jump_Å": 1.0, "through": "4 Ru, 2 Ta", "top_eV": 0.48}, {"from": "3 Ru, 3 Ta", "site_eV": 0.36, "jump_Å": 1.9, "through": "2 Ru, 1 Ta", "top_eV": 0.82}, {"from": "3 Ru, 1 Ta", "site_eV": 0.71, "jump_Å": 1.3, "through": "3 Ru, 1 Ta", "top_eV": 0.71}, {"from": "2 Ru, 3 Ta", "site_eV": 0.4, "jump_Å": 0.7, "saddle": "none on the potential"}, {"from": "2 Ru, 3 Ta", "site_eV": 0.41, "jump_Å": 1.1, "through": "3 Ru, 3 Ta", "top_eV": 0.47}, {"from": "1 Ru, 3 Ta", "site_eV": 0.37, "jump_Å": 1.0, "through": "2 Ru, 3 Ta", "top_eV": 0.47}, {"from": "2 Ru, 3 Ta", "site_eV": 0.38, "jump_Å": 2.0, "through": "2 Ru, 2 Ta", "top_eV": 0.76}, {"from": "4 Ru, 1 Ta", "site_eV": 0.5, "jump_Å": 0.6, "through": "5 Ru, 1 Ta", "top_eV": 0.51}, {"from": "4 Ru, 1 Ta", "site_eV": 0.52, "jump_Å": 1.6, "through": "3 Ru", "top_eV": 0.75}, {"from": "3 Ru, 1 Ta", "site_eV": 0.55, "jump_Å": 1.1, "through": "2 Ru, 1 Ta", "top_eV": 0.51}, {"from": "3 Ru, 2 Ta", "site_eV": 0.46, "jump_Å": 1.6, "through": "3 Ru, 1 Ta", "top_eV": 0.74}]}}}, "cell 3": {"search": "On the potential, 429 starts, 100 shakes of the lower sites and 430 rough paths gave sites at 167 places over 1 Å apart, and 54 saddles.", "solution_energy_eV": {"r²SCAN": -0.33, "PBEsol": -0.5, "RPBE": -0.16}, "activation_energy_of_permeation_eV": {"r²SCAN": 0.53, "PBEsol": 0.34, "RPBE": 0.63}, "activation_energy_of_diffusion_eV": {"r²SCAN": 0.86, "PBEsol": 0.83, "RPBE": 0.79}, "r²SCAN": {"lowest_site": {"neighbours_Å": "Ru 1.68, Ta 2.01, Ta 2.10", "charge_e": -0.4, "cell's_moment_μB": {"with_the_guest": 0.0, "glass_alone": 0.0}, "wavenumbers_per_cm": "779, 1090, 1763", "partial_volume_Å³": 1.4, "estimated_change_at_a_relaxed_volume_eV": -0.01, "host's_largest_move_Å": "Ta 0.10", "without_the_guest": "the glass relaxes back", "atoms_near": "Ru 0.65 -1.52 0.31; Ta -1.83 -0.72 0.40; Ta -0.21 0.01 -2.09; N 1.52 1.61 0.39; N -2.04 0.44 -1.35; N -1.89 1.26 1.26; Ta 1.98 0.36 1.98; Ta -0.07 2.41 1.50; Ru 0.88 2.30 -1.46; Ta 2.76 0.28 -0.92; Ta -1.95 2.38 -0.57; N 0.25 0.86 3.02; Ru -0.15 -1.27 2.91"}, "highest_saddle": {"neighbours_Å": "Ru 1.68, Ru 1.69, Ta 1.89", "charge_e": -0.35, "cell's_moment_μB": {"with_the_guest": 0.0, "glass_alone": 0.0}, "wavenumbers_per_cm": "695i, 1630, 1792", "partial_volume_Å³": 3.2, "estimated_change_at_a_relaxed_volume_eV": -0.02, "host's_largest_move_Å": "Ta 0.22", "without_the_guest": "the glass relaxes back", "atoms_near": "Ru -1.56 -0.10 0.64; Ru 1.35 0.26 0.99; Ta 0.55 -0.46 -1.75; Ta 0.71 -2.27 0.83; Ta -0.26 2.17 1.26; Ru -1.46 1.72 -1.48; Ru 1.08 2.44 -1.01; Ru -1.39 -2.50 -0.82; N -1.11 -0.08 -2.91; Ta -0.82 -0.44 3.21"}, "total_energies_over_the_lowest_site's_on_the_searches'_settings_eV": {"an_even_sample_of_the_places": [["3 Ru, 2 Ta", 0.35], ["1 Ru, 3 Ta", 0.44], ["3 Ru, 2 Ta", 0.48], ["2 Ru, 3 Ta", 0.52], ["1 N, 3 Ta", 0.7], ["1 Ru, 1 Ta", 0.67], ["1 Ru, 3 Ta", 0.69], ["2 Ru, 2 Ta", 0.87], ["1 Ru, 3 Ta", 0.94], ["1 N, 3 Ta", 1.36]], "one_period_of_the_chain": [{"from": "4 Ru, 2 Ta", "site_eV": 0.41, "jump_Å": 1.7, "through": "2 Ru, 1 Ta", "converged_saddle_eV": 0.82}, {"from": "2 Ru, 2 Ta", "site_eV": 0.62, "jump_Å": 1.3, "through": "2 Ru, 1 Ta", "top_eV": 0.81}, {"from": "2 Ru, 2 Ta", "site_eV": 0.61, "jump_Å": 0.9, "through": "2 Ru, 2 Ta", "top_eV": 0.64}, {"from": "2 Ru, 2 Ta", "site_eV": 0.62, "jump_Å": 1.0, "through": "2 Ru, 3 Ta", "top_eV": 0.7}, {"from": "1 Ru, 3 Ta", "site_eV": 0.57, "jump_Å": 1.1, "through": "1 Ru, 3 Ta", "top_eV": 0.61}, {"from": "4 Ta", "site_eV": 0.27, "jump_Å": 1.2, "through": "3 Ta", "top_eV": 0.42}, {"from": "1 Ru, 3 Ta", "site_eV": 0.37, "jump_Å": 1.7, "through": "1 Ru, 2 Ta", "top_eV": 0.69}, {"from": "3 Ru, 1 Ta", "site_eV": 0.45, "jump_Å": 1.4, "through": "2 Ru, 1 Ta", "top_eV": 0.5}, {"from": "2 Ru, 2 Ta", "site_eV": 0.31, "jump_Å": 1.5, "through": "1 Ru, 1 Ta", "top_eV": 0.69}, {"from": "2 Ru, 2 Ta", "site_eV": 0.43, "jump_Å": 0.4, "through": "3 Ru, 2 Ta", "top_eV": 0.47}, {"from": "2 Ru, 2 Ta", "site_eV": 0.48, "jump_Å": 1.2, "through": "1 Ru, 2 Ta", "converged_saddle_eV": 0.82}, {"from": "1 Ru, 2 Ta", "site_eV": 0.88, "jump_Å": 0.8, "saddle": "none in DFT"}, {"from": "1 Ru, 3 Ta", "site_eV": 0.68, "jump_Å": 1.6, "through": "1 Ru, 2 Ta", "top_eV": 0.69}, {"from": "2 Ru, 2 Ta", "site_eV": 0.31, "jump_Å": 1.0, "through": "3 Ru, 1 Ta", "top_eV": 0.4}, {"from": "3 Ru, 1 Ta", "site_eV": 0.38, "jump_Å": 1.8, "through": "2 Ru, 1 Ta", "top_eV": 0.71}, {"from": "3 Ru, 1 Ta", "site_eV": 0.58, "jump_Å": 1.3, "through": "3 Ru, 1 Ta", "top_eV": 0.71}, {"from": "3 Ru, 1 Ta", "site_eV": 0.54, "jump_Å": 0.9, "saddle": "none on the potential"}, {"from": "3 Ru, 1 Ta", "site_eV": 0.38, "jump_Å": 1.5, "through": "3 Ru", "top_eV": 0.62}, {"from": "3 Ru, 2 Ta", "site_eV": 0.25, "jump_Å": 1.7, "through": "1 Ru, 2 Ta", "top_eV": 0.75}, {"from": "1 Ru, 3 Ta", "site_eV": 0.36, "jump_Å": 1.3, "through": "3 Ta", "top_eV": 0.81}, {"from": "1 Ru, 3 Ta", "site_eV": 0.58, "jump_Å": 0.9, "through": "2 Ru, 2 Ta", "top_eV": 0.7}, {"from": "2 Ru, 2 Ta", "site_eV": 0.67, "jump_Å": 1.8, "through": "2 Ru, 1 Ta", "top_eV": 0.81}, {"from": "2 Ru, 2 Ta", "site_eV": 0.44, "jump_Å": 2.2, "through": "1 Ru, 2 Ta", "top_eV": 0.81}, {"from": "2 Ru, 2 Ta", "site_eV": 0.5, "jump_Å": 1.1, "through": "2 Ru, 2 Ta", "top_eV": 0.57}, {"from": "3 Ru, 2 Ta", "site_eV": 0.48, "jump_Å": 1.4, "through": "1 Ru, 2 Ta", "top_eV": 0.53}, {"from": "2 Ru, 2 Ta", "site_eV": 0.39, "jump_Å": 1.9, "through": "2 Ru, 1 Ta", "top_eV": 0.8}, {"from": "3 Ru, 1 Ta", "site_eV": 0.62, "jump_Å": 0.9, "through": "3 Ru, 2 Ta", "top_eV": 0.66}, {"from": "2 Ru, 2 Ta", "site_eV": 0.57, "jump_Å": 0.9, "through": "2 Ru, 2 Ta", "top_eV": 0.65}, {"from": "2 Ru, 2 Ta", "site_eV": 0.57, "jump_Å": 1.0, "through": "2 Ru, 2 Ta", "top_eV": 0.66}, {"from": "3 Ru, 1 Ta", "site_eV": 0.5, "jump_Å": 1.1, "through": "2 Ru, 1 Ta", "top_eV": 0.62}, {"from": "3 Ru, 1 Ta", "site_eV": 0.44, "jump_Å": 1.6, "through": "2 Ru, 1 Ta", "top_eV": 0.66}]}}}}, "run_times": ["r²SCAN relaxation of the glass alone, in VASP, 3 runs (108 atoms): 524 to 730 s each on 16 vCPUs (AMD EPYC, Intel Xeon).", "a map of the guest's sites and hops on the learned potential PET-MAD-S 1.6, 3 runs (109 atoms): 2,376 to 3,345 s each on 32 vCPUs (AMD EPYC, Intel Xeon).", "r²SCAN single points, relaxations and vibrations at the guest's sites, in VASP, 3 runs (109 atoms): 1,955 to 2,186 s each on 32 vCPUs (AMD EPYC, Intel Xeon).", "final r²SCAN single point without spin, in VASP, 9 runs (108 to 109 atoms): 909 to 1,839 s each on 32 vCPUs (AMD EPYC, Intel Xeon).", "final r²SCAN single point with spin, in VASP, 3 runs (108 atoms): 2,954 to 3,431 s each on 32 vCPUs (AMD EPYC, Intel Xeon).", "r²SCAN single points with and without spin, in VASP, 6 runs (109 atoms): 470 to 918 s each on 16 vCPUs (AMD EPYC, Intel Xeon).", "final PBEsol single point without spin, in VASP, 9 runs (108 to 109 atoms): 374 to 704 s each on 32 vCPUs (AMD EPYC, Intel Xeon).", "final RPBE single point without spin, in VASP, 9 runs (108 to 109 atoms): 444 to 875 s each on 32 vCPUs (AMD EPYC, Intel Xeon).", "r²SCAN relaxation of the glass with its guest taken out, in VASP, 6 runs (108 atoms): 693 to 1,314 s each on 16 vCPUs (AMD EPYC, Intel Xeon).", "r²SCAN single points, saddles and vibrations along the guest's chains of hops, in VASP, 3 runs (109 atoms): 4,671 to 11,065 s each on 32 vCPUs (AMD EPYC).", "r²SCAN single points of the guest's gas or crystal, in VASP (2 atoms): 302 s on 16 vCPUs (AMD EPYC).", "PBEsol single points of the guest's gas or crystal, in VASP (2 atoms): 202 s on 16 vCPUs (AMD EPYC).", "RPBE single points of the guest's gas or crystal, in VASP (2 atoms): 217 s on 16 vCPUs (AMD EPYC)."]}